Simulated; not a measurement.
{"formula": "Ca3Zn8Ga3", "space_group": "Immm", "property": "optical response and colour of a metal", "method": {"name": "r²SCAN", "program": "dft", "known_error": "In our tests on 21 metals, its reflectance near 633 nm missed the measured one by 4 percentage points in the median, but by 19 to 28 in copper, TiN and AuAl₂, and in an earlier test by 38 in VN."}, "notes": ["The spectrum is that of independent particles, without local fields or spin–orbit coupling. The free electrons' damping isn't calculated, but taken as 0.1 eV. The transitions between bands are smeared by 0.1 eV, and their lifetimes, which would smooth peaks and dips, are left out.", "A reflectance is a flat surface's at normal incidence, and the colour is that of its mirror reflection in daylight. They and ε are means over polarisations. The film is free-standing and has that mean ε, and the sunlight is AM1.5G. The sphere is far smaller than the wavelength, and a value for a range is a mean over photon energy.", "The lowest plasmon is taken as the first energy at which ε₁ rises through zero with an ε₂ under 2, or under 5 if that zero is sharp. The strongest peak of energy loss can lie far higher. Over 8 eV ε₁ often grazes zero, so the plasmon can be many eV wide, and another zero could have counted. Its energy hasn't been tested against measurement."], "structure": {"cell": {"a": 4.271, "b": 9.508, "c": 12.71}, "sites": [["Ca", "2a", 0, 0, 0], ["Ca", "4i", 0, 0, 0.3079], ["Zn", "8l", 0, 0.2781, 0.1342], ["Zn", "8l", 0, 0.3644, 0.3316], ["Ga", "2d", 0.5, 0, 0.5], ["Ga", "4h", 0, 0.2169, 0.5]], "relaxed_in": "r²SCAN", "starting_structure": "a calculated one from the Alexandria database"}, "values": {"unscreened_plasma_energy_of_free_electrons_eV": 4.72, "least_unscreened_plasma_energy_over_polarisations_eV": 4.07, "polarisation_of_plasmon_and_onset": "along a", "lowest_plasmon_eV": 12.68, "interband_onset_eV": null, "reflectance_percent": {"450 nm": 70, "550 nm": 70, "633 nm": 69, "650 nm": 69}, "permittivity_at_633_nm": {"ε1": -14, "ε2": 25}, "interband_ε2": {"0.5 eV": 79, "0.75 eV": 84, "1 eV": 60, "1.25 eV": 37, "1.5 eV": 34, "2 eV": 24, "3 eV": 9.5, "5 eV": 5.0}, "plasmonic_quality_−ε1/ε2_at_633_nm": 0.54, "colour_CIELAB": {"L*": 87, "a*": -1, "b*": 0, "C*": 1}, "sunlight_absorbed_by_an_opaque_piece_percent": 28, "daylight_through_a_10_nm_film_percent": 18, "width_of_hyperbolic_range_eV": 0.0, "absorption_of_a_small_sphere_in_water_um2_per_um3": {"400 to 700 nm": 13, "700 to 1350 nm": 3.3}, "mean_interband_ε2_from_800_to_2500_nm": 59}, "ground_state": {"method": "r²SCAN", "program": "dft", "energy_above_hull_meV_per_atom": 59, "magnetic_order": "none"}, "notes_on_the_results": {"notes": ["The free electrons' plasma energy is 4.72 eV (5.8 along a, 4.2 along b and 4.1 along c). The plasmon is given for light polarised along a, where the crystal conducts best. With the transitions between bands, the lowest plasmon lies at 12.68 eV, where that polarisation's ε₁ rises through zero and ε₂, with the free electrons' part, is 0.48.", "For light polarised along a, the ε₂ of the transitions between bands is already over 1 at 0.3 eV, the lowest energy that is looked at, so no onset is given. A clear window, in which it stays under 1 just above the plasmon, is looked for only where the plasmon lies under 5 eV.", "At 633 nm, depending on the polarisation, it reflects 70% along a, 71% along b and 66% along c, a contrast of 5 points.", "The absorption of a small sphere of it in water has no strong, clear peak between 0.5 and 5 eV, but rises to 104 μm² per μm³ by 5 eV. The sphere's plasmon needs ε₁ near −3.5 and a small ε₂.", "From 0.49 eV to 0.67 eV, ε₁ is negative for one polarisation and positive for another. But to count as hyperbolic it has to be larger in size than ε₂ in both, and no such range is 0.05 eV wide. Within that stretch it comes nearest at 0.54 eV, where ε is −73 + 72i along a, 5.1 + 117i along b and 6.6 + 102i along c."]}, "run_times": {"this_property": ["r²SCAN single point with independent-particle optics (14 atoms, 288 k-points, 144-point k-mesh for the optics, 176 bands, k·p interpolation between the k-points): 46 s on 16 vCPUs (AMD EPYC)."]}}